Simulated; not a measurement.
{"series": "on α-cristobalite SiO₂(101) with 4.9 single silanols per nm²: first M(OEt)₅ binds at O–H and loses OEt as EtOH; and in this step H₂O replaces the grafted group's OEt with OH, releasing EtOH", "what_changes": "the central atom M", "about": "These values are gathered from the members' own records, and the series may have further members that aren't given here. A pair of members is compared in the methods that have both. The methods disagree on it if two put it in opposite orders, each by more than any stated margin, and it's otherwise too close to tell if one is within that margin. Signs are counted likewise. A percentage is null where the mean size is within the margin. Agreement between methods doesn't show that they're right.", "quantities": [{"quantity": "the barrier from the lowest earlier minimum on the surface to the saddle, in eV", "methods_and_checks": ["Plane-wave PAW DFT on slabs in VASP 6.6.1, with no zero-point terms. A learned potential proposed the structures, r²SCAN+rVV10 converged them, and any other method is a single point on those. This sort of step missed our check against measurements. Against 4 measured apparent activation energies, of silanes with silica's OH and of water with Al–CH₃, with zero-point terms added, r²SCAN+rVV10 was off by 0.27 eV on average (31% of their mean size), and too low in 2. On the same structures the error was 0.26 eV (30%) in HSE06-D3(BJ), 0.28 eV (33%) in rev-vdW-DF2, 0.48 eV (56%) in RPBE. Of 5 differences over 0.3 eV between those cases, r²SCAN+rVV10 had the right sign in 3, and was off by 0.45 eV (55%) on average. One reference was measured in supercritical CO₂, and one is our slope through two measured rates. No barrier of a metal precursor, or on a nitride, was checked. As a rough test of energies, one molecule's ligand exchanges in r²SCAN+rVV10 released this share of a whole cycle's measured heat, which includes the film's condensation: 72% for Al₂O₃. These checks, and any counts of repeated searches, are from calculations in our DFT code, another code. On our DFT code's structures for 81 cases, VASP's barriers and energies differed from that code's by a mean 0.016 eV in r²SCAN+rVV10 (1.4% of their mean size), by 0.009 eV or less in HSE06-D3(BJ) and RPBE (under 1%), and by 0.031 eV in rev-vdW-DF2 (3%). In the 38 quickest of 64 cases that were repeated whole, r²SCAN+rVV10's values differed by a median 0.013 eV (1%). But three of those searches ended with another path or site, and had values up to fourfold, or 1.5 eV, apart. RPBE has no dispersion term, so can put a state that dispersion binds, as it does a large adsorbed molecule, far too high. The methods' agreement is therefore also counted without it. A value “on a cluster” is a hybrid's on the slab, corrected to the named method on a cluster that is cut from it, and so isn't independent of that hybrid's."], "members": [{"member": "Nb", "note": "Its own record lists a doubt. Its largest rise ends at a product far above its lowest.", "r²SCAN+rVV10": 0.26, "HSE06-D3(BJ)": 0.26, "rev-vdW-DF2": 0.29, "RPBE": 0.21, "ωB97M-V on a cluster": 0.31}, {"member": "Ta", "note": "Its own record lists a doubt. Its largest rise ends at a product far above its lowest.", "r²SCAN+rVV10": 0.32, "HSE06-D3(BJ)": 0.28, "rev-vdW-DF2": 0.3, "RPBE": 0.2, "ωB97M-V on a cluster": 0.37}], "agreement": {"margin": 0.03, "all methods but RPBE and ωB97M-V on a cluster": {"on_each_member's_sign": {"agree": 2, "disagree": 0}, "on_each_pair's_order": {"agree": 0, "disagree": 0, "too_close_to_tell": 1}}, "all methods": {"on_each_member's_sign": {"agree": 2, "disagree": 0}, "on_each_pair's_order": {"agree": 0, "disagree": 0, "too_close_to_tell": 1}}, "HSE06-D3(BJ) against r²SCAN+rVV10": {"on_each_member's_sign": {"agree": 2, "disagree": 0}, "on_each_pair's_order": {"agree": 0, "disagree": 0, "too_close_to_tell": 1}, "mean_difference": -0.02, "mean_absolute_difference_as_percent_of_the_mean_size": 6.9, "mean_absolute_difference_in_changes_between_members_as_percent_of_their_mean_size": 66.7}, "rev-vdW-DF2 against r²SCAN+rVV10": {"on_each_member's_sign": {"agree": 2, "disagree": 0}, "on_each_pair's_order": {"agree": 0, "disagree": 0, "too_close_to_tell": 1}, "mean_difference": 0.005, "mean_absolute_difference_as_percent_of_the_mean_size": 8.6, "mean_absolute_difference_in_changes_between_members_as_percent_of_their_mean_size": 83.3}, "RPBE against r²SCAN+rVV10": {"on_each_member's_sign": {"agree": 2, "disagree": 0}, "on_each_pair's_order": {"agree": 0, "disagree": 0, "too_close_to_tell": 1}, "mean_difference": -0.085, "mean_absolute_difference_as_percent_of_the_mean_size": 29.3, "mean_absolute_difference_in_changes_between_members_as_percent_of_their_mean_size": 116.7}, "ωB97M-V on a cluster against r²SCAN+rVV10": {"on_each_member's_sign": {"agree": 2, "disagree": 0}, "on_each_pair's_order": {"agree": 1, "disagree": 0}, "mean_difference": 0.05, "mean_absolute_difference_as_percent_of_the_mean_size": 17.2, "mean_absolute_difference_in_changes_between_members_as_percent_of_their_mean_size": 0.0}}}, {"quantity": "the largest rise on the whole way from the reactants to the products, any desorption included, in eV", "methods_and_checks": ["Plane-wave PAW DFT on slabs in VASP 6.6.1, with no zero-point terms. A learned potential proposed the structures, r²SCAN+rVV10 converged them, and any other method is a single point on those. This sort of step missed our check against measurements. Against 4 measured apparent activation energies, of silanes with silica's OH and of water with Al–CH₃, with zero-point terms added, r²SCAN+rVV10 was off by 0.27 eV on average (31% of their mean size), and too low in 2. On the same structures the error was 0.26 eV (30%) in HSE06-D3(BJ), 0.28 eV (33%) in rev-vdW-DF2, 0.48 eV (56%) in RPBE. Of 5 differences over 0.3 eV between those cases, r²SCAN+rVV10 had the right sign in 3, and was off by 0.45 eV (55%) on average. One reference was measured in supercritical CO₂, and one is our slope through two measured rates. No barrier of a metal precursor, or on a nitride, was checked. As a rough test of energies, one molecule's ligand exchanges in r²SCAN+rVV10 released this share of a whole cycle's measured heat, which includes the film's condensation: 72% for Al₂O₃. These checks, and any counts of repeated searches, are from calculations in our DFT code, another code. On our DFT code's structures for 81 cases, VASP's barriers and energies differed from that code's by a mean 0.016 eV in r²SCAN+rVV10 (1.4% of their mean size), by 0.009 eV or less in HSE06-D3(BJ) and RPBE (under 1%), and by 0.031 eV in rev-vdW-DF2 (3%). In the 38 quickest of 64 cases that were repeated whole, r²SCAN+rVV10's values differed by a median 0.013 eV (1%). But three of those searches ended with another path or site, and had values up to fourfold, or 1.5 eV, apart. RPBE has no dispersion term, so can put a state that dispersion binds, as it does a large adsorbed molecule, far too high. The methods' agreement is therefore also counted without it. A value “on a cluster” is a hybrid's on the slab, corrected to the named method on a cluster that is cut from it, and so isn't independent of that hybrid's."], "members": [{"member": "Nb", "note": "Its own record lists a doubt. Its largest rise ends at a product far above its lowest.", "r²SCAN+rVV10": 1.5, "HSE06-D3(BJ)": 1.29, "rev-vdW-DF2": 1.44, "RPBE": 0.37, "ωB97M-V on a cluster": 1.36}, {"member": "Ta", "note": "Its own record lists a doubt. Its largest rise ends at a product far above its lowest.", "r²SCAN+rVV10": 1.57, "HSE06-D3(BJ)": 1.34, "rev-vdW-DF2": 1.44, "RPBE": 0.32, "ωB97M-V on a cluster": 1.45}], "agreement": {"margin": 0.03, "all methods but RPBE and ωB97M-V on a cluster": {"on_each_member's_sign": {"agree": 2, "disagree": 0}, "on_each_pair's_order": {"agree": 0, "disagree": 0, "too_close_to_tell": 1}}, "all methods": {"on_each_member's_sign": {"agree": 2, "disagree": 0}, "on_each_pair's_order": {"agree": 0, "disagree": 1}}, "HSE06-D3(BJ) against r²SCAN+rVV10": {"on_each_member's_sign": {"agree": 2, "disagree": 0}, "on_each_pair's_order": {"agree": 1, "disagree": 0}, "mean_difference": -0.22, "mean_absolute_difference_as_percent_of_the_mean_size": 14.3, "mean_absolute_difference_in_changes_between_members_as_percent_of_their_mean_size": 28.6}, "rev-vdW-DF2 against r²SCAN+rVV10": {"on_each_member's_sign": {"agree": 2, "disagree": 0}, "on_each_pair's_order": {"agree": 0, "disagree": 0, "too_close_to_tell": 1}, "mean_difference": -0.095, "mean_absolute_difference_as_percent_of_the_mean_size": 6.2, "mean_absolute_difference_in_changes_between_members_as_percent_of_their_mean_size": 100.0}, "RPBE against r²SCAN+rVV10": {"on_each_member's_sign": {"agree": 2, "disagree": 0}, "on_each_pair's_order": {"agree": 0, "disagree": 1}, "mean_difference": -1.19, "mean_absolute_difference_as_percent_of_the_mean_size": 77.5, "mean_absolute_difference_in_changes_between_members_as_percent_of_their_mean_size": 171.4}, "ωB97M-V on a cluster against r²SCAN+rVV10": {"on_each_member's_sign": {"agree": 2, "disagree": 0}, "on_each_pair's_order": {"agree": 1, "disagree": 0}, "mean_difference": -0.13, "mean_absolute_difference_as_percent_of_the_mean_size": 8.5, "mean_absolute_difference_in_changes_between_members_as_percent_of_their_mean_size": 28.6}}}, {"quantity": "the saddle's energy from the gas, in eV", "methods_and_checks": ["Plane-wave PAW DFT on slabs in VASP 6.6.1, with no zero-point terms. A learned potential proposed the structures, r²SCAN+rVV10 converged them, and any other method is a single point on those. This sort of step missed our check against measurements. Against 4 measured apparent activation energies, of silanes with silica's OH and of water with Al–CH₃, with zero-point terms added, r²SCAN+rVV10 was off by 0.27 eV on average (31% of their mean size), and too low in 2. On the same structures the error was 0.26 eV (30%) in HSE06-D3(BJ), 0.28 eV (33%) in rev-vdW-DF2, 0.48 eV (56%) in RPBE. Of 5 differences over 0.3 eV between those cases, r²SCAN+rVV10 had the right sign in 3, and was off by 0.45 eV (55%) on average. One reference was measured in supercritical CO₂, and one is our slope through two measured rates. No barrier of a metal precursor, or on a nitride, was checked. As a rough test of energies, one molecule's ligand exchanges in r²SCAN+rVV10 released this share of a whole cycle's measured heat, which includes the film's condensation: 72% for Al₂O₃. These checks, and any counts of repeated searches, are from calculations in our DFT code, another code. On our DFT code's structures for 81 cases, VASP's barriers and energies differed from that code's by a mean 0.016 eV in r²SCAN+rVV10 (1.4% of their mean size), by 0.009 eV or less in HSE06-D3(BJ) and RPBE (under 1%), and by 0.031 eV in rev-vdW-DF2 (3%). In the 38 quickest of 64 cases that were repeated whole, r²SCAN+rVV10's values differed by a median 0.013 eV (1%). But three of those searches ended with another path or site, and had values up to fourfold, or 1.5 eV, apart. RPBE has no dispersion term, so can put a state that dispersion binds, as it does a large adsorbed molecule, far too high. The methods' agreement is therefore also counted without it. A value “on a cluster” is a hybrid's on the slab, corrected to the named method on a cluster that is cut from it, and so isn't independent of that hybrid's."], "members": [{"member": "Nb", "note": "Its own record lists a doubt. Its largest rise ends at a product far above its lowest.", "r²SCAN+rVV10": -0.61, "HSE06-D3(BJ)": -0.54, "rev-vdW-DF2": -0.53, "RPBE": -0.12, "ωB97M-V on a cluster": -0.48}, {"member": "Ta", "note": "Its own record lists a doubt. Its largest rise ends at a product far above its lowest.", "r²SCAN+rVV10": -0.57, "HSE06-D3(BJ)": -0.53, "rev-vdW-DF2": -0.52, "RPBE": -0.15, "ωB97M-V on a cluster": -0.44}], "agreement": {"margin": 0.03, "all methods but RPBE and ωB97M-V on a cluster": {"on_each_member's_sign": {"agree": 2, "disagree": 0}, "on_each_pair's_order": {"agree": 0, "disagree": 0, "too_close_to_tell": 1}}, "all methods": {"on_each_member's_sign": {"agree": 2, "disagree": 0}, "on_each_pair's_order": {"agree": 0, "disagree": 0, "too_close_to_tell": 1}}, "HSE06-D3(BJ) against r²SCAN+rVV10": {"on_each_member's_sign": {"agree": 2, "disagree": 0}, "on_each_pair's_order": {"agree": 0, "disagree": 0, "too_close_to_tell": 1}, "mean_difference": 0.055, "mean_absolute_difference_as_percent_of_the_mean_size": 9.3, "mean_absolute_difference_in_changes_between_members_as_percent_of_their_mean_size": 75.0}, "rev-vdW-DF2 against r²SCAN+rVV10": {"on_each_member's_sign": {"agree": 2, "disagree": 0}, "on_each_pair's_order": {"agree": 0, "disagree": 0, "too_close_to_tell": 1}, "mean_difference": 0.065, "mean_absolute_difference_as_percent_of_the_mean_size": 11.0, "mean_absolute_difference_in_changes_between_members_as_percent_of_their_mean_size": 75.0}, "RPBE against r²SCAN+rVV10": {"on_each_member's_sign": {"agree": 2, "disagree": 0}, "on_each_pair's_order": {"agree": 0, "disagree": 0, "too_close_to_tell": 1}, "mean_difference": 0.455, "mean_absolute_difference_as_percent_of_the_mean_size": 77.1, "mean_absolute_difference_in_changes_between_members_as_percent_of_their_mean_size": 175.0}, "ωB97M-V on a cluster against r²SCAN+rVV10": {"on_each_member's_sign": {"agree": 2, "disagree": 0}, "on_each_pair's_order": {"agree": 1, "disagree": 0}, "mean_difference": 0.13, "mean_absolute_difference_as_percent_of_the_mean_size": 22.0, "mean_absolute_difference_in_changes_between_members_as_percent_of_their_mean_size": 0.0}}}, {"quantity": "the adsorption energy, in eV", "methods_and_checks": ["Plane-wave PAW DFT on slabs in VASP 6.6.1, with no zero-point terms. A learned potential proposed the structures, r²SCAN+rVV10 converged them, and any other method is a single point on those. This sort of step missed our check against measurements. Against 4 measured apparent activation energies, of silanes with silica's OH and of water with Al–CH₃, with zero-point terms added, r²SCAN+rVV10 was off by 0.27 eV on average (31% of their mean size), and too low in 2. On the same structures the error was 0.26 eV (30%) in HSE06-D3(BJ), 0.28 eV (33%) in rev-vdW-DF2, 0.48 eV (56%) in RPBE. Of 5 differences over 0.3 eV between those cases, r²SCAN+rVV10 had the right sign in 3, and was off by 0.45 eV (55%) on average. One reference was measured in supercritical CO₂, and one is our slope through two measured rates. No barrier of a metal precursor, or on a nitride, was checked. As a rough test of energies, one molecule's ligand exchanges in r²SCAN+rVV10 released this share of a whole cycle's measured heat, which includes the film's condensation: 72% for Al₂O₃. These checks, and any counts of repeated searches, are from calculations in our DFT code, another code. On our DFT code's structures for 81 cases, VASP's barriers and energies differed from that code's by a mean 0.016 eV in r²SCAN+rVV10 (1.4% of their mean size), by 0.009 eV or less in HSE06-D3(BJ) and RPBE (under 1%), and by 0.031 eV in rev-vdW-DF2 (3%). In the 38 quickest of 64 cases that were repeated whole, r²SCAN+rVV10's values differed by a median 0.013 eV (1%). But three of those searches ended with another path or site, and had values up to fourfold, or 1.5 eV, apart. RPBE has no dispersion term, so can put a state that dispersion binds, as it does a large adsorbed molecule, far too high. The methods' agreement is therefore also counted without it. A value “on a cluster” is a hybrid's on the slab, corrected to the named method on a cluster that is cut from it, and so isn't independent of that hybrid's."], "members": [{"member": "Nb", "note": "Its own record lists a doubt. Its largest rise ends at a product far above its lowest.", "r²SCAN+rVV10": -0.87, "HSE06-D3(BJ)": -0.81, "rev-vdW-DF2": -0.82, "RPBE": -0.33, "ωB97M-V on a cluster": -0.79}, {"member": "Ta", "note": "Its own record lists a doubt. Its largest rise ends at a product far above its lowest.", "r²SCAN+rVV10": -0.9, "HSE06-D3(BJ)": -0.82, "rev-vdW-DF2": -0.82, "RPBE": -0.35, "ωB97M-V on a cluster": -0.8}], "agreement": {"margin": 0.03, "all methods but RPBE and ωB97M-V on a cluster": {"on_each_member's_sign": {"agree": 2, "disagree": 0}, "on_each_pair's_order": {"agree": 0, "disagree": 0, "too_close_to_tell": 1}}, "all methods": {"on_each_member's_sign": {"agree": 2, "disagree": 0}, "on_each_pair's_order": {"agree": 0, "disagree": 0, "too_close_to_tell": 1}}, "HSE06-D3(BJ) against r²SCAN+rVV10": {"on_each_member's_sign": {"agree": 2, "disagree": 0}, "on_each_pair's_order": {"agree": 0, "disagree": 0, "too_close_to_tell": 1}, "mean_difference": 0.07, "mean_absolute_difference_as_percent_of_the_mean_size": 7.9, "mean_absolute_difference_in_changes_between_members_as_percent_of_their_mean_size": 66.7}, "rev-vdW-DF2 against r²SCAN+rVV10": {"on_each_member's_sign": {"agree": 2, "disagree": 0}, "on_each_pair's_order": {"agree": 0, "disagree": 0, "too_close_to_tell": 1}, "mean_difference": 0.065, "mean_absolute_difference_as_percent_of_the_mean_size": 7.3, "mean_absolute_difference_in_changes_between_members_as_percent_of_their_mean_size": 100.0}, "RPBE against r²SCAN+rVV10": {"on_each_member's_sign": {"agree": 2, "disagree": 0}, "on_each_pair's_order": {"agree": 0, "disagree": 0, "too_close_to_tell": 1}, "mean_difference": 0.545, "mean_absolute_difference_as_percent_of_the_mean_size": 61.6, "mean_absolute_difference_in_changes_between_members_as_percent_of_their_mean_size": 33.3}, "ωB97M-V on a cluster against r²SCAN+rVV10": {"on_each_member's_sign": {"agree": 2, "disagree": 0}, "on_each_pair's_order": {"agree": 0, "disagree": 0, "too_close_to_tell": 1}, "mean_difference": 0.09, "mean_absolute_difference_as_percent_of_the_mean_size": 10.2, "mean_absolute_difference_in_changes_between_members_as_percent_of_their_mean_size": 66.7}}}, {"quantity": "the reaction energy, in eV", "methods_and_checks": ["Plane-wave PAW DFT on slabs in VASP 6.6.1, with no zero-point terms. A learned potential proposed the structures, r²SCAN+rVV10 converged them, and any other method is a single point on those. This sort of step missed our check against measurements. Against 4 measured apparent activation energies, of silanes with silica's OH and of water with Al–CH₃, with zero-point terms added, r²SCAN+rVV10 was off by 0.27 eV on average (31% of their mean size), and too low in 2. On the same structures the error was 0.26 eV (30%) in HSE06-D3(BJ), 0.28 eV (33%) in rev-vdW-DF2, 0.48 eV (56%) in RPBE. Of 5 differences over 0.3 eV between those cases, r²SCAN+rVV10 had the right sign in 3, and was off by 0.45 eV (55%) on average. One reference was measured in supercritical CO₂, and one is our slope through two measured rates. No barrier of a metal precursor, or on a nitride, was checked. As a rough test of energies, one molecule's ligand exchanges in r²SCAN+rVV10 released this share of a whole cycle's measured heat, which includes the film's condensation: 72% for Al₂O₃. These checks, and any counts of repeated searches, are from calculations in our DFT code, another code. On our DFT code's structures for 81 cases, VASP's barriers and energies differed from that code's by a mean 0.016 eV in r²SCAN+rVV10 (1.4% of their mean size), by 0.009 eV or less in HSE06-D3(BJ) and RPBE (under 1%), and by 0.031 eV in rev-vdW-DF2 (3%). In the 38 quickest of 64 cases that were repeated whole, r²SCAN+rVV10's values differed by a median 0.013 eV (1%). But three of those searches ended with another path or site, and had values up to fourfold, or 1.5 eV, apart. RPBE has no dispersion term, so can put a state that dispersion binds, as it does a large adsorbed molecule, far too high. The methods' agreement is therefore also counted without it. A value “on a cluster” is a hybrid's on the slab, corrected to the named method on a cluster that is cut from it, and so isn't independent of that hybrid's."], "members": [{"member": "Nb", "note": "Its own record lists a doubt. Its largest rise ends at a product far above its lowest.", "r²SCAN+rVV10": 0.11, "HSE06-D3(BJ)": 0.08, "rev-vdW-DF2": 0.12, "RPBE": -0.27}, {"member": "Ta", "note": "Its own record lists a doubt. Its largest rise ends at a product far above its lowest.", "r²SCAN+rVV10": 0.09, "HSE06-D3(BJ)": 0.08, "rev-vdW-DF2": 0.11, "RPBE": -0.22}], "agreement": {"margin": 0.03, "all methods but RPBE": {"on_each_member's_sign": {"agree": 2, "disagree": 0}, "on_each_pair's_order": {"agree": 0, "disagree": 0, "too_close_to_tell": 1}}, "all methods": {"on_each_member's_sign": {"agree": 0, "disagree": 2}, "on_each_pair's_order": {"agree": 0, "disagree": 0, "too_close_to_tell": 1}}, "HSE06-D3(BJ) against r²SCAN+rVV10": {"on_each_member's_sign": {"agree": 2, "disagree": 0}, "on_each_pair's_order": {"agree": 0, "disagree": 0, "too_close_to_tell": 1}, "mean_difference": -0.02, "mean_absolute_difference_as_percent_of_the_mean_size": 20.0, "mean_absolute_difference_in_changes_between_members_as_percent_of_their_mean_size": null}, "rev-vdW-DF2 against r²SCAN+rVV10": {"on_each_member's_sign": {"agree": 2, "disagree": 0}, "on_each_pair's_order": {"agree": 0, "disagree": 0, "too_close_to_tell": 1}, "mean_difference": 0.015, "mean_absolute_difference_as_percent_of_the_mean_size": 15.0, "mean_absolute_difference_in_changes_between_members_as_percent_of_their_mean_size": null}, "RPBE against r²SCAN+rVV10": {"on_each_member's_sign": {"agree": 0, "disagree": 2}, "on_each_pair's_order": {"agree": 0, "disagree": 0, "too_close_to_tell": 1}, "mean_difference": -0.345, "mean_absolute_difference_as_percent_of_the_mean_size": 345.0, "mean_absolute_difference_in_changes_between_members_as_percent_of_their_mean_size": null}}}]}